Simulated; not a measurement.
{"property": "XPS core-level shifts at a defect", "host": "wurtzite AlN", "formula": "AlN", "space_group": "P6_3mc", "defect": "B on a site of Al next to an interstitial N", "symbol": "B_Al–N_i(-1)", "charge": -1, "series": ["Core-level shifts of B in wurtzite AlN", "Core-level shifts of the host's atoms around a guest on a site of Al next to an interstitial N in wurtzite AlN"], "method": "Every value is calculated by DFT, and not measured, in the plane-wave PAW program VASP 6.6.1. The cell has 160 sites, on a lattice from r²SCAN in our DFT code, with one mean-value k-point, a cutoff of 410 eV and the PAW files Al_GW, B_GW and N. The start is the lowest state of this charge in an earlier search of many sites, shapes and spins, in r²SCAN and HSE06. Its relaxation is in the meta-GGA r²SCAN, as a closed shell. That state's bonds, charges and core levels are used to choose at most three atoms, within 5.5 Å of the defect. On that structure, r²SCAN, the screened hybrid HSE06 and the GGA PBEsol give each one's binding energy as the difference of two total energies (ΔSCF), without and with a whole core hole. Its electron leaves the cell, the valence electrons relax, and the atoms and the other core electrons are held. The hole has no spin, and there is no spin–orbit coupling. Such an energy holds a constant of the PAW file, so only its shift is given, from a reference in the same supercell. Our own code aligns each cell with the perfect one by its far atoms' core levels, and takes out the potential of a charged defect's images, as Kumagai and Oba's point charges (Phys. Rev. B 89, 195205) in the crystal's calculated static permittivity. Bader charges are from critic2, with the smooth valence density summed in the whole density's basins, so they can differ from all-electron ones. The warm-ups start from neutral atoms' density, which in a charged cell draws a harmless warning from VASP's mixer (BRMIX).", "definitions": "A positive shift is to a higher binding energy. It's that between two peaks of one sample, with one Fermi level, in the limit of few defects. A defect that moves the Fermi level also moves all the peaks together, which isn't counted. A charged defect's own potential is counted, with no screening by free carriers or by a nearby defect of the other sign. The initial-state part is from the Kohn–Sham core level in the ground state, and the screening part is the rest, which is negative where the electrons screen the hole better than at the reference. The final state is the one that an SCF with a closed shell reached, and there are no satellites, widths or intensities. Few atoms lie beside a dilute defect, so a shift doesn't show that its peak could be seen. A small v is a vacancy.", "lab_check": "This method missed its lab check, whose mark was a mean miss of 25%. On 36 shifts of a host's atom with one or two known bonds changed, r²SCAN's mean miss was 0.63 eV, or 56% of the measured shifts' mean size (59% in HSE06 and 52% in PBEsol). Of the 34 that were measured at 0.3 eV or more, it gave 33 the right sign and 1 almost no shift, but it gave the smaller shift of Si–H in silicon the wrong sign. All are lines of O, C, Si, Ge or As, so no metal's line was checked, and none was measured at a lone defect in a bulk crystal. They are of the same bond at a surface, at an interface or in a film, where its strain, screening and charge differ. Our shift was too large in 13 of the 14 where our defect was charged (mostly O–H), and too small in 15 of the 22 where it was neutral. On 6 shifts between two forms of a guest, mostly in heavily doped or implanted samples, r²SCAN's mean miss was 2.55 eV (89%), with every sign right. Most of that miss is from two shifts in SiO₂ between forms of opposite charge, which it made about 2.5 times too large.", "known_error": "In our tests in r²SCAN, a cell about twice as large moved 35 shifts at 16 charged defects by a mean 0.02 eV (1.5% of their mean size) and at most 0.08, and 12 shifts at 6 neutral ones by a mean 0.04 eV (6%) and at most 0.15, at a deep defect in silicon. A cutoff of 600 eV with harder PAW files for the light elements moved 20 shifts by a mean 0.01 eV (0.7%). Like atoms' core levels in the perfect cells differ by up to 0.04 eV, and mostly by under 0.01, so a shift of under 0.1 eV means little. Searching 61 defects again, with three times the random moves, found a lower state at 7 of their 183 stable charges (4%).", "notes": ["In our test on one pair of gas molecules, the frozen core of this PAW file for B made the B 1s shift 7% larger than all-electron ΔSCF's in PySCF.", "In our tests on a few gas molecules, the frozen core of this PAW file for Al put two Al 2p shifts a mean 0.15 eV (12%) off all-electron ΔSCF's in PySCF."], "lines": [{"line": "B 1s", "atom": "B2", "which": "the defect's own B", "neighbours_in_r²SCAN": "4 N at 1.47 to 1.70 Å", "Bader_charge_in_r²SCAN_e": 2.15, "against": "the line of B_Al(0) in the same crystal", "shift_eV": {"r²SCAN": -1.42, "HSE06": -1.44, "PBEsol": -1.38}, "agreement_between_methods": "The three methods agree on the sign. They span 0.06 eV, or 4% of their mean size.", "parts_in_r²SCAN_eV": {"initial_state": -1.51, "screening": 0.09}, "alignment_and_images_included_in_r²SCAN_eV": -0.36, "reference_sites_in_r²SCAN": [{"neighbours": "4 N at 1.66 to 1.68 Å", "Bader_charge_e": 2.13}]}, {"line": "N 1s", "atom": "N1", "which": "part of the defect itself, on no site of N's own or sharing one", "neighbours_in_r²SCAN": "1 B at 1.47 Å, 1 N at 1.49 Å and 3 Al at 1.97 to 2.16 Å", "Bader_charge_in_r²SCAN_e": -1.57, "against": "the line of N in the perfect crystal", "shift_eV": {"r²SCAN": -0.19, "HSE06": -0.2, "PBEsol": -0.1}, "agreement_between_methods": "The three methods don't settle the sign, as at least one is within 0.1 eV of zero. They span 0.10 eV, or 61% of their mean size.", "parts_in_r²SCAN_eV": {"initial_state": -0.29, "screening": 0.1}, "alignment_and_images_included_in_r²SCAN_eV": -0.42, "reference_sites_in_r²SCAN": [{"neighbours": "4 Al at 1.89 to 1.90 Å", "Bader_charge_e": -2.4}]}, {"line": "Al 2p", "atom": "Al9", "which": "the Al whose bonds the defect changes most, or one of several such, which is on or near a site of its own, 2.2 Å from the nearest part of the defect", "neighbours_in_r²SCAN": "5 N at 1.85 to 2.16 Å", "Bader_charge_in_r²SCAN_e": 2.41, "against": "the line of Al in the perfect crystal", "shift_eV": {"r²SCAN": -0.62, "HSE06": -0.63, "PBEsol": -0.62}, "agreement_between_methods": "The three methods agree on the sign. They span 0.01 eV, or 2% of their mean size.", "parts_in_r²SCAN_eV": {"initial_state": -0.6, "screening": -0.02}, "alignment_and_images_included_in_r²SCAN_eV": -0.4, "reference_sites_in_r²SCAN": [{"neighbours": "4 N at 1.89 to 1.90 Å", "Bader_charge_e": 2.4}]}], "structure_in_r²SCAN": {"shape": "One N lies between the sites, with 1 B at 1.47 Å, 1 N at 1.49 Å and 3 Al at 1.97 to 2.16 Å. One B lies 0.31 Å from a 4-fold site of Al, with 4 N at 1.47 to 1.70 Å. Those two atoms are 1.47 Å apart.", "largest_force_eV_per_Å": 0.02, "triplet_above_the_closed_shell_at_this_structure_and_k_point_eV": 4.36, "nearest_and_most_shifted_atoms": {"columns": "atom, x, y and z (Å from the defect's middle), Bader charge (e), and initial-state shift (eV; Al 2p, B 1s and N 1s) from its own site in the perfect crystal, or for one of the defect's own atoms from its reference", "rows": ["N1 -0.636 0.364 0.025 -1.57 -0.29", "B2 0.636 -0.364 -0.025 +2.15 -1.51", "N3 -1.464 0.849 -1.112 -1.64 -0.35", "N4 0.688 -0.396 1.624 -2.29 -0.78", "N5 1.898 0.505 -0.745 -2.32 -0.18", "N6 0.518 -1.901 -0.747 -2.32 -0.18", "Al7 -1.015 0.587 1.942 +2.42 -0.45", "Al8 -2.681 -0.239 -0.237 +2.41 -0.59", "Al9 -1.136 2.446 -0.238 +2.41 -0.60", "N10 -2.720 -0.267 1.667 -2.39 -0.79", "N11 -1.133 2.495 1.666 -2.39 -0.78", "Al12 2.071 0.623 2.257 +2.40 -0.69", "Al13 0.502 -2.104 2.256 +2.40 -0.68", "Al14 3.538 -0.281 -0.227 +2.39 -0.46", "Al15 2.020 -2.928 -0.232 +2.39 -0.44", "Al16 -1.154 0.666 -2.889 +2.40 -0.72", "N17 -4.281 0.643 -0.838 -2.39 -0.63", "N18 -2.699 3.392 -0.836 -2.40 -0.63"]}, "references": {"B_Al(0)": "One B lies on a 4-fold site of Al, with 4 N at 1.66 to 1.68 Å."}, "primitive_cell_Å": ["3.1071 0.0000 0.0000", "-1.5536 2.6908 0.0000", "0.0000 0.0000 4.9789"], "supercell_matrix": [[-4, 0, 0], [1, -2, 2], [2, 5, 0]], "nearest_image_Å": 12.4}, "run_times": ["r²SCAN relaxation in VASP, with core levels and a triplet's single point, 2 runs (160 to 161 atoms): 589 to 621 s each on 16 vCPUs (AMD EPYC, Intel Xeon).", "r²SCAN relaxation of the perfect cell in VASP, with core levels (160 atoms): 205 s on 16 vCPUs (AMD EPYC).", "r²SCAN single point in VASP, and its Bader charges in critic2, 3 runs (160 to 161 atoms): 212 to 316 s each on 16 vCPUs (AMD EPYC, Intel Xeon).", "r²SCAN single points without a core hole and with each, in VASP, from a semilocal warm-up, 4 runs (160 to 161 atoms): 252 to 524 s each on 16 vCPUs (AMD EPYC).", "HSE06 single point without a core hole, in VASP, from a semilocal warm-up, 3 runs (160 to 161 atoms): 448 to 627 s each on 16 vCPUs (AMD EPYC, Intel Xeon).", "HSE06 single point with a core hole, in VASP, from a semilocal warm-up, 6 runs (160 to 161 atoms): 383 to 559 s each on 16 vCPUs (AMD EPYC, Intel Xeon).", "PBEsol single points without a core hole and with each, in VASP, from a semilocal warm-up, 4 runs (160 to 161 atoms): 89 to 299 s each on 16 vCPUs (AMD EPYC, Intel Xeon).", "PBEsol single point without a core hole, in VASP, from a semilocal warm-up (160 atoms): 59 s on 16 vCPUs (Intel Xeon)."]}